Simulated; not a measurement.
{"formula": "Fr2EuAgBr6", "space_group": "Fm-3m", "property": "Mössbauer parameters", "of": {"nucleus": "151Eu"}, "method": {"name": "r²SCAN+rVV10", "program": "dft", "known_error": "In our tests its isomer shifts missed 26 measured ones by 1.3 mm/s on average, of a range of 14."}, "notes": ["The parameters are for atoms at rest. Velocities are for the γ ray of 21.54 keV. The coupling is eQVzz, for the ground level's tabulated quadrupole moment Q of +903 mb (Stone, IAEA, INDC(NDS)-0833, 2021).", "The isomer shift is against EuF₃, from the density at the nucleus by a straight line that is fitted to the measured shifts of 26 sites. It spreads the shifts of Eu(II) about half as widely again as they are measured. For Eu(III) it has held only in oxides and a fluoride. Beside Cl and Br, r²SCAN left that ion partly divalent, and its shift 4 mm/s too low. We haven't compared this nucleus's calculated couplings with measured ones.", "Spin–orbit coupling is left out, which can move the gradients at and beside Eu. In our tests it moved some heavy elements' by next to nothing, and Bi's in Bi₂Se₃ by over half.", "The gradients are those of the magnetic state, whose order, uneven filling of the orbitals or slight distortion can give a site a gradient or an asymmetry that the structure's symmetry forbids.", "In a metal, Eu that is really trivalent or of intermediate valence can come out too nearly divalent, with a shift that is several mm/s too low.", "The remaining notes are on the crystal's structure and ground state.", "Nearly all the compounds of Fr from which the hull is built are copies of like elements' compounds, so a missing competing phase is likelier than usual.", "r²SCAN can make the volume of a compound of divalent Eu 5% too small. It also binds trivalent Eu too weakly, by about 0.6 eV for each Eu atom beyond its usual error, in our test against measurement."], "caution": "The crystal's structure or ground state is in some doubt; see the notes after the results.", "values": {"sites": {"Eu": {"isomer_shift_mm_per_s": -3.5, "quadrupole_coupling_mm_per_s": null}}}, "structure": {"cell": {"a": 11.256}, "sites": [["Fr", "8c", 0.25, 0.25, 0.25], ["Ag", "4a", 0, 0, 0], ["Eu", "4b", 0.5, 0.5, 0.5], ["Br", "24e", 0.2469, 0, 0]], "relaxed_in": "r²SCAN+rVV10", "starting_structure": "a guess, made by putting other elements into another crystal's structure, with its cell estimated from like compounds, by learned potentials and a fit to DFT's volumes"}, "ground_state": {"method": "r²SCAN+rVV10", "program": "dft", "energy_above_hull_meV_per_atom": 0, "magnetic_order": "ferromagnetic"}, "notes_on_the_results": {"notes": ["At Eu the calculation gives a quadrupole coupling eQVzz of +0.28 mm/s, from Vzz = +0.23 along ⟨111⟩ and η = 0, with Vzz in 10²¹ V/m².", "No quadrupole coupling is given as a value, since the f shell isn't half full, and this calculation can't be relied on for which of its orbitals are filled.", "No hyperfine field is given, since in our tests at Eu and Gd its contact part was 3 to 8 times the whole measured field.", "The structure's symmetry would allow no gradient at Eu, but the calculated crystal lies slightly off that symmetry, by too little to be shown.", "The remaining notes are on the crystal's structure and ground state.", "Its Eu has a moment of about 6 μB, which marks it as trivalent, or nearly so. The real trivalent ion has no moment in its ground state, since its orbital moment, which is left out here, cancels its spin. r²SCAN+rVV10 also puts its one empty majority-spin 4f level at or just above the Fermi level, which closes any real gap or makes it far too narrow.", "A distortion to a lower symmetry strains the crystal by up to 0.6% and shifts atoms by up to 0.02 Å, which is averaged out in the structure that is given.", "r²SCAN puts europium's filled 4f states too high, which often closes a gap, and then makes its magnetic order unreliable. In that functional the crystal's electrons nearly fill whole bands, so the real one may well be a semiconductor.", "r²SCAN+rVV10 can choose the wrong magnetic order in a metal."]}, "run_times": {"this_property": ["r²SCAN+rVV10 single point with electric field gradients, 2 runs (10 atoms, spin-polarised): 53 s (11×11×11 k-mesh) and 77 s (8×8×8 k-mesh) on 16 vCPUs."]}}